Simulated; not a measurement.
{"series": "on amorphous InGaZnO₄ with 6.9 OH per nm²: first a precursor of Sn binds at O–H and loses NMe₂ as HNMe₂; and in this step H₂O replaces the grafted group's NMe₂ with OH, releasing HNMe₂", "what_changes": "the rest of the precursor", "about": "These values are gathered from the members' own records, and the series may have further members that aren't given here. A pair of members is compared in the methods that have both. The methods disagree on it if two put it in opposite orders, each by more than any stated margin, and it's otherwise too close to tell if one is within that margin. Signs are counted likewise. A percentage is null where the mean size is within the margin. Agreement between methods doesn't show that they're right.", "quantities": [{"quantity": "the barrier from the lowest earlier minimum on the surface to the saddle, in eV", "methods_and_checks": ["Plane-wave PAW DFT on slabs in the DFT code, with no zero-point terms. A learned potential proposed the structures, r²SCAN+rVV10 converged them, and any other method is a single point on those. This sort of step missed our check against measurements. Against 4 measured apparent activation energies, of silanes with silica's OH and of water with Al–CH₃, with zero-point terms added, r²SCAN+rVV10 was off by 0.27 eV on average (31% of their mean size), and too low in 2. On the same structures the error was 0.26 eV (30%) in HSE06-D3(BJ), 0.28 eV (33%) in rev-vdW-DF2, 0.48 eV (56%) in RPBE. Of 5 differences over 0.3 eV between those cases, r²SCAN+rVV10 had the right sign in 3, and was off by 0.45 eV (55%) on average. One reference was measured in supercritical CO₂, and one is our slope through two measured rates. No barrier of a metal precursor, or on a nitride, was checked. As a rough test of energies, one molecule's ligand exchanges in r²SCAN+rVV10 released this share of a whole cycle's measured heat, which includes the film's condensation: 72% for Al₂O₃. RPBE has no dispersion term, so can put a state that dispersion binds, as it does a large adsorbed molecule, far too high. The methods' agreement is therefore also counted without it."], "members": [{"member": "Sn(NMe₂)₄", "note": "No saddle was found, and the barrier is unknown."}, {"member": "Sn(iPr)(NMe₂)₃", "note": "It lies at whichever site of one amorphous patch its own search chose, so a difference from another member can be that of their sites.", "r²SCAN+rVV10": 0.71, "HSE06-D3(BJ)": 0.86, "rev-vdW-DF2": 0.68, "RPBE": 0.71}, {"member": "SnMe(NMe₂)₃", "note": "Its own record lists a doubt. It lies at whichever site of one amorphous patch its own search chose, so a difference from another member can be that of their sites.", "r²SCAN+rVV10": 0.59, "HSE06-D3(BJ)": 0.71, "rev-vdW-DF2": 0.56, "RPBE": 0.41}], "agreement": {"margin": 0.03, "all methods but RPBE": {"on_each_member's_sign": {"agree": 2, "disagree": 0}, "on_each_pair's_order": {"agree": 1, "disagree": 0}}, "all methods": {"on_each_member's_sign": {"agree": 2, "disagree": 0}, "on_each_pair's_order": {"agree": 1, "disagree": 0}}, "HSE06-D3(BJ) against r²SCAN+rVV10": {"on_each_member's_sign": {"agree": 2, "disagree": 0}, "on_each_pair's_order": {"agree": 1, "disagree": 0}, "mean_difference": 0.135, "mean_absolute_difference_as_percent_of_the_mean_size": 20.8, "mean_absolute_difference_in_changes_between_members_as_percent_of_their_mean_size": 25.0}, "rev-vdW-DF2 against r²SCAN+rVV10": {"on_each_member's_sign": {"agree": 2, "disagree": 0}, "on_each_pair's_order": {"agree": 1, "disagree": 0}, "mean_difference": -0.03, "mean_absolute_difference_as_percent_of_the_mean_size": 4.6, "mean_absolute_difference_in_changes_between_members_as_percent_of_their_mean_size": 0.0}, "RPBE against r²SCAN+rVV10": {"on_each_member's_sign": {"agree": 2, "disagree": 0}, "on_each_pair's_order": {"agree": 1, "disagree": 0}, "mean_difference": -0.09, "mean_absolute_difference_as_percent_of_the_mean_size": 13.8, "mean_absolute_difference_in_changes_between_members_as_percent_of_their_mean_size": 150.0}}}, {"quantity": "the largest rise on the whole way from the reactants to the products, any desorption included, in eV", "methods_and_checks": ["Plane-wave PAW DFT on slabs in the DFT code, with no zero-point terms. A learned potential proposed the structures, r²SCAN+rVV10 converged them, and any other method is a single point on those. This sort of step missed our check against measurements. Against 4 measured apparent activation energies, of silanes with silica's OH and of water with Al–CH₃, with zero-point terms added, r²SCAN+rVV10 was off by 0.27 eV on average (31% of their mean size), and too low in 2. On the same structures the error was 0.26 eV (30%) in HSE06-D3(BJ), 0.28 eV (33%) in rev-vdW-DF2, 0.48 eV (56%) in RPBE. Of 5 differences over 0.3 eV between those cases, r²SCAN+rVV10 had the right sign in 3, and was off by 0.45 eV (55%) on average. One reference was measured in supercritical CO₂, and one is our slope through two measured rates. No barrier of a metal precursor, or on a nitride, was checked. As a rough test of energies, one molecule's ligand exchanges in r²SCAN+rVV10 released this share of a whole cycle's measured heat, which includes the film's condensation: 72% for Al₂O₃. RPBE has no dispersion term, so can put a state that dispersion binds, as it does a large adsorbed molecule, far too high. The methods' agreement is therefore also counted without it."], "members": [{"member": "Sn(NMe₂)₄", "note": "No saddle was found, and the barrier is unknown."}, {"member": "Sn(iPr)(NMe₂)₃", "note": "It lies at whichever site of one amorphous patch its own search chose, so a difference from another member can be that of their sites.", "r²SCAN+rVV10": 0.71, "HSE06-D3(BJ)": 0.86, "rev-vdW-DF2": 0.68, "RPBE": 0.71}, {"member": "SnMe(NMe₂)₃", "note": "Its own record lists a doubt. It lies at whichever site of one amorphous patch its own search chose, so a difference from another member can be that of their sites.", "r²SCAN+rVV10": 0.62, "HSE06-D3(BJ)": 0.71, "rev-vdW-DF2": 0.56, "RPBE": 0.41}], "agreement": {"margin": 0.03, "all methods but RPBE": {"on_each_member's_sign": {"agree": 2, "disagree": 0}, "on_each_pair's_order": {"agree": 1, "disagree": 0}}, "all methods": {"on_each_member's_sign": {"agree": 2, "disagree": 0}, "on_each_pair's_order": {"agree": 1, "disagree": 0}}, "HSE06-D3(BJ) against r²SCAN+rVV10": {"on_each_member's_sign": {"agree": 2, "disagree": 0}, "on_each_pair's_order": {"agree": 1, "disagree": 0}, "mean_difference": 0.12, "mean_absolute_difference_as_percent_of_the_mean_size": 18.0, "mean_absolute_difference_in_changes_between_members_as_percent_of_their_mean_size": 66.7}, "rev-vdW-DF2 against r²SCAN+rVV10": {"on_each_member's_sign": {"agree": 2, "disagree": 0}, "on_each_pair's_order": {"agree": 1, "disagree": 0}, "mean_difference": -0.045, "mean_absolute_difference_as_percent_of_the_mean_size": 6.8, "mean_absolute_difference_in_changes_between_members_as_percent_of_their_mean_size": 33.3}, "RPBE against r²SCAN+rVV10": {"on_each_member's_sign": {"agree": 2, "disagree": 0}, "on_each_pair's_order": {"agree": 1, "disagree": 0}, "mean_difference": -0.105, "mean_absolute_difference_as_percent_of_the_mean_size": 15.8, "mean_absolute_difference_in_changes_between_members_as_percent_of_their_mean_size": 233.3}}}, {"quantity": "the saddle's energy from the gas, in eV", "methods_and_checks": ["Plane-wave PAW DFT on slabs in the DFT code, with no zero-point terms. A learned potential proposed the structures, r²SCAN+rVV10 converged them, and any other method is a single point on those. This sort of step missed our check against measurements. Against 4 measured apparent activation energies, of silanes with silica's OH and of water with Al–CH₃, with zero-point terms added, r²SCAN+rVV10 was off by 0.27 eV on average (31% of their mean size), and too low in 2. On the same structures the error was 0.26 eV (30%) in HSE06-D3(BJ), 0.28 eV (33%) in rev-vdW-DF2, 0.48 eV (56%) in RPBE. Of 5 differences over 0.3 eV between those cases, r²SCAN+rVV10 had the right sign in 3, and was off by 0.45 eV (55%) on average. One reference was measured in supercritical CO₂, and one is our slope through two measured rates. No barrier of a metal precursor, or on a nitride, was checked. As a rough test of energies, one molecule's ligand exchanges in r²SCAN+rVV10 released this share of a whole cycle's measured heat, which includes the film's condensation: 72% for Al₂O₃. RPBE has no dispersion term, so can put a state that dispersion binds, as it does a large adsorbed molecule, far too high. The methods' agreement is therefore also counted without it."], "members": [{"member": "Sn(NMe₂)₄", "note": "No saddle was found, and the barrier is unknown."}, {"member": "Sn(iPr)(NMe₂)₃", "note": "It lies at whichever site of one amorphous patch its own search chose, so a difference from another member can be that of their sites.", "r²SCAN+rVV10": -0.17, "HSE06-D3(BJ)": 0.0, "rev-vdW-DF2": -0.13, "RPBE": 0.3}, {"member": "SnMe(NMe₂)₃", "note": "Its own record lists a doubt. It lies at whichever site of one amorphous patch its own search chose, so a difference from another member can be that of their sites.", "r²SCAN+rVV10": -0.36, "HSE06-D3(BJ)": -0.2, "rev-vdW-DF2": -0.31, "RPBE": 0.03}], "agreement": {"margin": 0.03, "all methods but RPBE": {"on_each_member's_sign": {"agree": 1, "disagree": 0, "too_close_to_tell": 1}, "on_each_pair's_order": {"agree": 1, "disagree": 0}}, "all methods": {"on_each_member's_sign": {"agree": 0, "disagree": 1, "too_close_to_tell": 1}, "on_each_pair's_order": {"agree": 1, "disagree": 0}}, "HSE06-D3(BJ) against r²SCAN+rVV10": {"on_each_member's_sign": {"agree": 1, "disagree": 0, "too_close_to_tell": 1}, "on_each_pair's_order": {"agree": 1, "disagree": 0}, "mean_difference": 0.165, "mean_absolute_difference_as_percent_of_the_mean_size": 62.3, "mean_absolute_difference_in_changes_between_members_as_percent_of_their_mean_size": 5.3}, "rev-vdW-DF2 against r²SCAN+rVV10": {"on_each_member's_sign": {"agree": 2, "disagree": 0}, "on_each_pair's_order": {"agree": 1, "disagree": 0}, "mean_difference": 0.045, "mean_absolute_difference_as_percent_of_the_mean_size": 17.0, "mean_absolute_difference_in_changes_between_members_as_percent_of_their_mean_size": 5.3}, "RPBE against r²SCAN+rVV10": {"on_each_member's_sign": {"agree": 0, "disagree": 1, "too_close_to_tell": 1}, "on_each_pair's_order": {"agree": 1, "disagree": 0}, "mean_difference": 0.43, "mean_absolute_difference_as_percent_of_the_mean_size": 162.3, "mean_absolute_difference_in_changes_between_members_as_percent_of_their_mean_size": 42.1}}}, {"quantity": "the adsorption energy, in eV", "methods_and_checks": ["Plane-wave PAW DFT on slabs in the DFT code, with no zero-point terms. A learned potential proposed the structures, r²SCAN+rVV10 converged them, and any other method is a single point on those. This sort of step missed our check against measurements. Against 4 measured apparent activation energies, of silanes with silica's OH and of water with Al–CH₃, with zero-point terms added, r²SCAN+rVV10 was off by 0.27 eV on average (31% of their mean size), and too low in 2. On the same structures the error was 0.26 eV (30%) in HSE06-D3(BJ), 0.28 eV (33%) in rev-vdW-DF2, 0.48 eV (56%) in RPBE. Of 5 differences over 0.3 eV between those cases, r²SCAN+rVV10 had the right sign in 3, and was off by 0.45 eV (55%) on average. One reference was measured in supercritical CO₂, and one is our slope through two measured rates. No barrier of a metal precursor, or on a nitride, was checked. As a rough test of energies, one molecule's ligand exchanges in r²SCAN+rVV10 released this share of a whole cycle's measured heat, which includes the film's condensation: 72% for Al₂O₃. RPBE has no dispersion term, so can put a state that dispersion binds, as it does a large adsorbed molecule, far too high. The methods' agreement is therefore also counted without it."], "members": [{"member": "Sn(NMe₂)₄", "note": "It lies at whichever site of one amorphous patch its own search chose, so a difference from another member can be that of their sites.", "r²SCAN+rVV10": -0.98, "HSE06-D3(BJ)": -0.93, "rev-vdW-DF2": -0.89, "RPBE": -0.35}, {"member": "Sn(iPr)(NMe₂)₃", "note": "It lies at whichever site of one amorphous patch its own search chose, so a difference from another member can be that of their sites.", "r²SCAN+rVV10": -0.87, "HSE06-D3(BJ)": -0.86, "rev-vdW-DF2": -0.8, "RPBE": -0.42}, {"member": "SnMe(NMe₂)₃", "note": "Its own record lists a doubt. It lies at whichever site of one amorphous patch its own search chose, so a difference from another member can be that of their sites.", "r²SCAN+rVV10": -0.95, "HSE06-D3(BJ)": -0.91, "rev-vdW-DF2": -0.86, "RPBE": -0.39}], "agreement": {"margin": 0.03, "all methods but RPBE": {"on_each_member's_sign": {"agree": 3, "disagree": 0}, "on_each_pair's_order": {"agree": 2, "disagree": 0, "too_close_to_tell": 1}}, "all methods": {"on_each_member's_sign": {"agree": 3, "disagree": 0}, "on_each_pair's_order": {"agree": 0, "disagree": 1, "too_close_to_tell": 2}}, "HSE06-D3(BJ) against r²SCAN+rVV10": {"on_each_member's_sign": {"agree": 3, "disagree": 0}, "on_each_pair's_order": {"agree": 2, "disagree": 0, "too_close_to_tell": 1}, "mean_difference": 0.0333, "mean_absolute_difference_as_percent_of_the_mean_size": 3.6, "mean_absolute_difference_in_changes_between_members_as_percent_of_their_mean_size": 36.4}, "rev-vdW-DF2 against r²SCAN+rVV10": {"on_each_member's_sign": {"agree": 3, "disagree": 0}, "on_each_pair's_order": {"agree": 2, "disagree": 0, "too_close_to_tell": 1}, "mean_difference": 0.0833, "mean_absolute_difference_as_percent_of_the_mean_size": 8.9, "mean_absolute_difference_in_changes_between_members_as_percent_of_their_mean_size": 18.2}, "RPBE against r²SCAN+rVV10": {"on_each_member's_sign": {"agree": 3, "disagree": 0}, "on_each_pair's_order": {"agree": 0, "disagree": 1, "too_close_to_tell": 2}, "mean_difference": 0.547, "mean_absolute_difference_as_percent_of_the_mean_size": 58.6, "mean_absolute_difference_in_changes_between_members_as_percent_of_their_mean_size": 163.6}}}, {"quantity": "the reaction energy, in eV", "methods_and_checks": ["Plane-wave PAW DFT on slabs in the DFT code, with no zero-point terms. A learned potential proposed the structures, r²SCAN+rVV10 converged them, and any other method is a single point on those. This sort of step missed our check against measurements. Against 4 measured apparent activation energies, of silanes with silica's OH and of water with Al–CH₃, with zero-point terms added, r²SCAN+rVV10 was off by 0.27 eV on average (31% of their mean size), and too low in 2. On the same structures the error was 0.26 eV (30%) in HSE06-D3(BJ), 0.28 eV (33%) in rev-vdW-DF2, 0.48 eV (56%) in RPBE. Of 5 differences over 0.3 eV between those cases, r²SCAN+rVV10 had the right sign in 3, and was off by 0.45 eV (55%) on average. One reference was measured in supercritical CO₂, and one is our slope through two measured rates. No barrier of a metal precursor, or on a nitride, was checked. As a rough test of energies, one molecule's ligand exchanges in r²SCAN+rVV10 released this share of a whole cycle's measured heat, which includes the film's condensation: 72% for Al₂O₃. RPBE has no dispersion term, so can put a state that dispersion binds, as it does a large adsorbed molecule, far too high. The methods' agreement is therefore also counted without it."], "members": [{"member": "Sn(NMe₂)₄", "note": "In RPBE another of its products lies lower. It lies at whichever site of one amorphous patch its own search chose, so a difference from another member can be that of their sites.", "r²SCAN+rVV10": -0.44, "HSE06-D3(BJ)": -0.38, "rev-vdW-DF2": -0.4, "RPBE": -0.69}, {"member": "Sn(iPr)(NMe₂)₃", "note": "It lies at whichever site of one amorphous patch its own search chose, so a difference from another member can be that of their sites.", "r²SCAN+rVV10": -0.48, "HSE06-D3(BJ)": -0.35, "rev-vdW-DF2": -0.4, "RPBE": -0.68}, {"member": "SnMe(NMe₂)₃", "note": "Its own record lists a doubt. In RPBE another of its products lies lower. It lies at whichever site of one amorphous patch its own search chose, so a difference from another member can be that of their sites.", "r²SCAN+rVV10": -0.51, "HSE06-D3(BJ)": -0.31, "rev-vdW-DF2": -0.35, "RPBE": -0.22}], "agreement": {"margin": 0.03, "all methods but RPBE": {"on_each_member's_sign": {"agree": 3, "disagree": 0}, "on_each_pair's_order": {"agree": 0, "disagree": 1, "too_close_to_tell": 2}}, "all methods": {"on_each_member's_sign": {"agree": 3, "disagree": 0}, "on_each_pair's_order": {"agree": 0, "disagree": 1, "too_close_to_tell": 2}}, "HSE06-D3(BJ) against r²SCAN+rVV10": {"on_each_member's_sign": {"agree": 3, "disagree": 0}, "on_each_pair's_order": {"agree": 0, "disagree": 1, "too_close_to_tell": 2}, "mean_difference": 0.13, "mean_absolute_difference_as_percent_of_the_mean_size": 27.3, "mean_absolute_difference_in_changes_between_members_as_percent_of_their_mean_size": 200.0}, "rev-vdW-DF2 against r²SCAN+rVV10": {"on_each_member's_sign": {"agree": 3, "disagree": 0}, "on_each_pair's_order": {"agree": 0, "disagree": 1, "too_close_to_tell": 2}, "mean_difference": 0.0933, "mean_absolute_difference_as_percent_of_the_mean_size": 19.6, "mean_absolute_difference_in_changes_between_members_as_percent_of_their_mean_size": 171.4}, "RPBE against r²SCAN+rVV10": {"on_each_member's_sign": {"agree": 3, "disagree": 0}, "on_each_pair's_order": {"agree": 0, "disagree": 1, "too_close_to_tell": 2}, "mean_difference": -0.0533, "mean_absolute_difference_as_percent_of_the_mean_size": 51.7, "mean_absolute_difference_in_changes_between_members_as_percent_of_their_mean_size": 771.4}}}]}